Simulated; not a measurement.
{"formula": "TmPtSi", "space_group": "Pnma", "property": "optical response and colour of a metal", "method": {"name": "r²SCAN", "program": "our DFT code", "known_error": "In our tests on 21 metals, its reflectance near 633 nm missed the measured one by 4 percentage points in the median, but by 19 to 28 in copper, TiN and AuAl₂, and in an earlier test by 38 in VN."}, "notes": ["The spectrum is that of independent particles, without local fields or spin–orbit coupling. The free electrons' damping isn't calculated, but taken as 0.1 eV. The transitions between bands are smeared by 0.1 eV, and their lifetimes, which would smooth peaks and dips, are left out.", "A reflectance is a flat surface's at normal incidence, and the colour is that of its mirror reflection in daylight. They and ε are means over polarisations. The film is free-standing and has that mean ε, and the sunlight is AM1.5G. The sphere is far smaller than the wavelength, and a value for a range is a mean over photon energy.", "The 4f electrons of Tm are held in the core, so every transition from or to them is missing.", "The lowest plasmon is taken as the first energy at which ε₁ rises through zero with an ε₂ under 2, or under 5 if that zero is sharp. The strongest peak of energy loss can lie far higher. Over 8 eV ε₁ often grazes zero, so the plasmon can be many eV wide, and another zero could have counted. Its energy hasn't been tested against measurement.", "The remaining notes are on the crystal's structure and ground state.", "A real form can lie above another if it is made at high pressure or temperature. DFT can also misrank two forms, as r²SCAN puts rutile above anatase, and hcp Co above bcc.", "Tm is calculated as trivalent, with its 4f electrons held in the core, so their moment and levels are left out. Its PAW file is pslibrary's, regenerated with an added f projector that was set by agreement with VASP.", "The ground state's values with spin–orbit coupling are our DFT code's without it, plus the changes that VASP finds in r²SCAN, since our DFT code can't add it with our PAW files that hold 4f electrons in the core."], "caution": "The crystal's structure or ground state is in some doubt; see the notes after the results.", "values": {"unscreened_plasma_energy_of_free_electrons_eV": 4.28, "least_unscreened_plasma_energy_over_polarisations_eV": 3.53, "polarisation_of_plasmon_and_onset": "along b", "lowest_plasmon_eV": 17.06, "interband_onset_eV": null, "reflectance_percent": {"450 nm": 39, "550 nm": 44, "633 nm": 43, "650 nm": 43}, "permittivity_at_633_nm": {"ε1": 2.4, "ε2": 14}, "interband_ε2": {"0.5 eV": 35, "0.75 eV": 23, "1 eV": 18, "1.25 eV": 16, "1.5 eV": 20, "2 eV": 14, "3 eV": 11, "5 eV": 8.7}, "colour_CIELAB": {"L*": 72, "a*": -1, "b*": 5, "C*": 5}, "sunlight_absorbed_by_an_opaque_piece_percent": 48, "daylight_through_a_10_nm_film_percent": 34, "width_of_hyperbolic_range_eV": 0.0, "absorption_of_a_small_sphere_in_water_um2_per_um3": {"400 to 700 nm": 17, "700 to 1350 nm": 7.9}, "mean_interband_ε2_from_800_to_2500_nm": 21}, "structure": {"cell": {"a": 6.885, "b": 4.233, "c": 7.392}, "sites": [["Tm", "4c", 0.0036, 0.25, 0.2018], ["Pt", "4c", 0.2986, 0.25, 0.9151], ["Si", "4c", 0.1876, 0.25, 0.5888]], "relaxed_in": "r²SCAN", "starting_structure": "a calculated one from the Materials Project"}, "ground_state": {"method": "r²SCAN", "program": "our DFT code", "energy_above_hull_meV_per_atom": 6, "magnetic_order_without_4f_moments": "none"}, "notes_on_the_results": {"notes": ["The free electrons' plasma energy is 4.28 eV (3.5 along a, 5.2 along b and 3.9 along c). The plasmon is given for light polarised along b, where the crystal conducts best. That polarisation's ε₁ first rises through zero at 1.80 eV, but with an ε₂ of 9.4 that is too damped to count as a plasmon. The lowest zero that is sharp, or has little loss, is the plasmon at 17.06 eV.", "For light polarised along b, the ε₂ of the transitions between bands is already over 1 at 0.3 eV, the lowest energy that is looked at, so no onset is given. A clear window, in which it stays under 1 just above the plasmon, is looked for only where the plasmon lies under 5 eV.", "At 633 nm, by axis, ε is 1.1 + 21i along a, 1.5 + 10i along b and 4.5 + 9.8i along c. Depending on the polarisation, it reflects 54% along a, 40% along b and 36% along c, a contrast of 18 points.", "The absorption of a small sphere of it in water has no strong, clear peak between 0.5 and 5 eV, but rises to 46 μm² per μm³ by 5 eV. The sphere's plasmon needs ε₁ near −3.5 and a small ε₂.", "From 6.35 eV to 7.81 eV, ε₁ is negative for one polarisation and positive for another, and that is the widest of several such stretches. But to count as hyperbolic it has to be larger in size than ε₂ in both, and no such range is 0.05 eV wide. Within that stretch it comes nearest at 6.52 eV, where ε is 1.1 + 6.6i along a, −0.98 + 7.8i along b and −0.03 + 7.7i along c.", "The remaining notes are on the crystal's structure and ground state.", "The crystal lies 6 meV per atom above another structure of this formula, one built by analogy with a form of YPdSi, in space group Pmmn."]}, "run_times": {"this_property": ["Our DFT code, r²SCAN single point with independent-particle optics (12 atoms, 300 k-points, 104 empty bands): 33 min on 4 vCPUs (AMD EPYC)."]}}